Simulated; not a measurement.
{"formula": "La2NiPt3Sn4", "space_group": "P-4m2", "property": "optical response and colour of a metal", "method": {"name": "r²SCAN", "program": "dft", "known_error": "In our tests on 21 metals, its reflectance near 633 nm missed the measured one by 4 percentage points in the median, but by 19 to 28 in copper, TiN and AuAl₂, and in an earlier test by 38 in VN."}, "notes": ["The spectrum is that of independent particles, without local fields or spin–orbit coupling. The free electrons' damping isn't calculated, but taken as 0.1 eV. The transitions between bands are smeared by 0.1 eV, and their lifetimes, which would smooth peaks and dips, are left out.", "A reflectance is a flat surface's at normal incidence, and the colour is that of its mirror reflection in daylight. They and ε are means over polarisations. The film is free-standing and has that mean ε, and the sunlight is AM1.5G. The sphere is far smaller than the wavelength, and a value for a range is a mean over photon energy.", "r²SCAN misplaces the f levels of La, so the transitions from or to them are unreliable.", "The lowest plasmon is taken as the first energy at which ε₁ rises through zero with an ε₂ under 2, or under 5 if that zero is sharp. The strongest peak of energy loss can lie far higher. Over 8 eV ε₁ often grazes zero, so the plasmon can be many eV wide, and another zero could have counted. Its energy hasn't been tested against measurement."], "structure": {"cell": {"a": 4.578, "c": 10.624}, "sites": [["La", "2g", 0, 0.5, 0.2407], ["Ni", "1a", 0, 0, 0], ["Pt", "1b", 0.5, 0.5, 0], ["Pt", "2g", 0, 0.5, 0.6313], ["Sn", "1c", 0.5, 0.5, 0.5], ["Sn", "1d", 0, 0, 0.5], ["Sn", "2g", 0, 0.5, 0.8791]], "relaxed_in": "r²SCAN", "starting_structure": "a calculated one from the Alexandria database"}, "values": {"unscreened_plasma_energy_of_free_electrons_eV": 4.24, "least_unscreened_plasma_energy_over_polarisations_eV": 3.03, "polarisation_of_plasmon_and_onset": "across c", "lowest_plasmon_eV": 12.85, "interband_onset_eV": null, "reflectance_percent": {"450 nm": 38, "550 nm": 52, "633 nm": 50, "650 nm": 51}, "permittivity_at_633_nm": {"ε1": -1.4, "ε2": 15}, "interband_ε2": {"0.5 eV": 65, "0.75 eV": 32, "1 eV": 24, "1.25 eV": 21, "1.5 eV": 17, "2 eV": 15, "3 eV": 10, "5 eV": 8.2}, "plasmonic_quality_−ε1/ε2_at_633_nm": 0.09, "colour_CIELAB": {"L*": 76, "a*": -2, "b*": 12, "C*": 12}, "sunlight_absorbed_by_an_opaque_piece_percent": 44, "daylight_through_a_10_nm_film_percent": 34, "width_of_hyperbolic_range_eV": 0.0, "absorption_of_a_small_sphere_in_water_um2_per_um3": {"400 to 700 nm": 20, "700 to 1350 nm": 7.4}, "mean_interband_ε2_from_800_to_2500_nm": 28}, "ground_state": {"method": "r²SCAN", "program": "dft", "energy_above_hull_meV_per_atom": 19, "magnetic_order": "none"}, "notes_on_the_results": {"notes": ["The free electrons' plasma energy is 4.24 eV (4.7 across c and 3.0 along c). The plasmon is given for light polarised across c, where the crystal conducts best. That polarisation's ε₁ first rises through zero at 2.60 eV, but with an ε₂ of 8.7 that is too damped to count as a plasmon. The lowest zero that is sharp, or has little loss, is the plasmon at 12.85 eV.", "For light polarised across c, the ε₂ of the transitions between bands is already over 1 at 0.3 eV, the lowest energy that is looked at, so no onset is given. A clear window, in which it stays under 1 just above the plasmon, is looked for only where the plasmon lies under 5 eV.", "At 633 nm, by axis, ε is −2.4 + 18i across c and 0.64 + 11i along c. Depending on the polarisation, it reflects 54% across c and 42% along c, a contrast of 12 points.", "The absorption of a small sphere of it in water has no strong, clear peak between 0.5 and 5 eV, but rises to 52 μm² per μm³ by 5 eV. The sphere's plasmon needs ε₁ near −3.5 and a small ε₂.", "From 4.65 eV to 5.68 eV, ε₁ is negative for one polarisation and positive for another, and that is the widest of several such stretches. But to count as hyperbolic it has to be larger in size than ε₂ in both, and no such range is 0.05 eV wide. Within that stretch it comes nearest at 5.12 eV, where ε is 1.5 + 7.8i across c and −2.3 + 8.4i along c."]}, "run_times": {"this_property": ["r²SCAN single point with independent-particle optics (10 atoms, 256 k-points, 128-point k-mesh for the optics, 185 bands, k·p interpolation between the k-points): 2.6 min on 4 vCPUs (AMD EPYC)."]}}